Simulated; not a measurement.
{"formula": "Nb2Co3Ga", "space_group": "P6_3/mmc", "property": "relaxed structure and formation energy", "method": {"name": "r²SCAN", "program": "dft", "known_error": "On magnetic metals in our tests, it missed measured formation enthalpies by 0.08 eV per atom and volumes by 2% on average. Its competing phases and elements may have used any of our builds. Put on one zero, their energies agreed within 0.13 meV per atom in nine of ten, but about one magnetic run in fifty ended in another state."}, "notes": ["A learned potential took the relaxation's first steps, and DFT finished it. No distortion of lower symmetry was looked for, except any that an order of spins or orbitals brings, so the crystal may be unstable against one.", "The hull is built from a list of measured and predicted phases of these elements, in the same method. Most of those were relaxed by a learned potential and then loosely by DFT, which in a few left the potential's cell as it was.", "In our tests the cohesive energies of 22 transition metals missed by 0.4 eV per atom on average, and a compound carries its elements' errors in proportion.", "The states at the Fermi level are averaged over about 0.1 eV.", "The formation energy is relative to bcc Nb, ferromagnetic fcc Co (lower in r²SCAN than its usual form) and α-Ga.", "Our list of phases has no other structure of this formula, so none was compared.", "The relaxed crystal is itself among the listed phases, one from the Materials Project.", "r²SCAN puts the magnetic metals Cr, Fe and Co too low in energy beside many of their compounds, so one that has been made can seem unstable, most of all where that element is among its competing phases. In our tests, the formation energies of CoSb, Co₂P, Zr₂Co, HfCo₂, FeGe, FeSi and Cr₃Si lay about 0.1 to 0.2 eV per atom above measured ones, but those of Pt's alloys with Cr or Fe (CrPt₃, FePt, FePt₃ and Fe₃Pt) lay about as far below.", "r²SCAN can give a metal moments that are too large, or that the real one lacks, and can choose the wrong order."], "values": {"formation_energy_eV_per_atom": -0.217, "energy_above_hull_meV_per_atom": 55, "cohesive_energy_eV_per_atom": 5.2, "band_gap_eV": 0.0, "states_at_fermi_level_per_eV_per_atom": 0.7, "unenhanced_sommerfeld_coefficient_mJ_per_K2_per_mol_of_atoms": 1.66, "density_g_per_cm3": 8.72, "volume_Å3_per_atom": 13.72, "magnetic_order": "ferromagnetic", "kind_of_order_is_decided_in_this_method": true, "net_moment_μB_per_formula_unit": 6.43, "dimensions_of_bonding": 3, "is_polar": false, "nearest_neighbours_Å": {"Co–Co": 2.33, "Co–Ga": 2.49, "Nb–Co": 2.83}, "neighbours": {"Nb": "9 Co (6 at 2.83 and 3 at 2.93 Å), 3 Ga at 2.85 Å and 4 Nb (1 at 2.94 and 3 at 3.01 Å)", "Co": "4 Co (2 at 2.33 and 2 at 2.50 Å), 2 Ga at 2.49 Å and 6 Nb (4 at 2.83 and 2 at 2.93 Å) [icosahedron]", "Ga": "6 Co at 2.49 Å and 6 Nb at 2.85 Å [icosahedron]"}, "lowest_mixture_of_other_formulas": [{"formula": "Co2NbGa", "space_group": "Fm-3m", "share_of_atoms": 0.667, "formation_energy_eV_per_atom": -0.344, "structure_is_from": "the Materials Project"}, {"formula": "NbCo", "space_group": "Pm-3m", "share_of_atoms": 0.333, "formation_energy_eV_per_atom": -0.127, "structure_is_from": "the Materials Project"}], "energy_above_that_mixture_meV_per_atom": 55}, "structure": {"cell": {"a": 4.833, "c": 8.137}, "sites": [["Nb", "4f", "1/3", "2/3", 0.0695], ["Co", "6h", 0.8275, 0.655, 0.25], ["Ga", "2a", 0, 0, 0]], "relaxed_in": "r²SCAN", "before_relaxation": {"source": "a calculated one from the Materials Project", "space_group": "P6_3/mmc", "cell": {"a": 4.842, "c": 8.154}, "sites": [["Nb", "4f", "1/3", "2/3", 0.0694], ["Co", "6h", 0.8275, 0.655, 0.25], ["Ga", "2a", 0, 0, 0]]}}, "run_times": {"relaxation_and_ground_state": ["The learned potential PET-OMat, first guess at the structure, which DFT may not use (12 atoms): 15 s on 4 vCPUs (Intel Xeon).", "r²SCAN single point, 14 runs: from 7 s (12 atoms, 75 k-points, spin-polarised) to 3.3 min (24 atoms, 160 k-points, spin-polarised, light settings) on 4 vCPUs, summing to 11 min.", "r²SCAN single point (24 atoms, 300 k-points, spin-polarised): 3 s on one H100 GPU.", "r²SCAN relaxation, 4 runs (12 atoms, 320 k-points): from 10 s (2 steps) to 38 s (spin-polarised, 7 steps) on 4 vCPUs, summing to 97 s.", "r²SCAN relaxation, 2 runs (spin-polarised): 4 s (24 atoms, 192 k-points, 5 steps) and 5 s (12 atoms, 320 k-points, 8 steps) on one H100 GPU.", "r²SCAN relaxation (24 atoms, 128 k-points, spin-polarised, 10 steps): 36 s on 16 vCPUs (AMD EPYC).", "r²SCAN single point (12 atoms, 320 k-points, spin-polarised, light settings): 45 s on 4 vCPUs (Intel Xeon Platinum 8488C).", "r²SCAN single point with band energies (12 atoms, 600 k-points, bands at 128 k-points, spin-polarised): 76 s on 4 vCPUs (Intel Xeon 6975P-C).", "Together these used 68 vCPU-minutes and 12 s of an H100."]}}